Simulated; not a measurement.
{"fragment": "C2H2", "formula": "C2H2", "face": "Ti₅Si₃(0001)", "about": "Part of a network of reactions for the thermal atomic layer deposition of Ti5Si3 on itself. The slab was cut from the crystal at rev-vdW-DF2's lattice (a = 7.444, c = 5.105 Å), and is 7.7 Å thick, with its lowest 53% of atoms held and Si and Ti outermost. In rev-vdW-DF2 it had the lowest surface energy of 13 endings of 3 low-index faces that aren't polar, each in its smallest cell, at chemical potentials midway between those of the film's equilibria with its two neighbouring solids. It's a magnet in rev-vdW-DF2, with up to 0.3 μB on an atom, and the learned potentials that proposed its structures take no spin. In rev-vdW-DF2's tests of this slab with Cl, CO and an adatom, a finer k-mesh than the energies' moved an energy of adsorption by up to 0.005 eV (0.2%), and more held layers by 0.08 eV (3.8%), where the percentages are of those energies' mean size. The moments lie in the slab's held underside, and the calculated crystal has none. They vary by a few μB a cell with the method and the k-mesh, at little cost in energy. r²SCAN+rVV10 would make the clean slab a stronger magnet, and 10 meV an atom lower than without spin, but that state isn't used.", "method": "Plane-wave PAW DFT. rev-vdW-DF2 made the structures and vibrations, from starts that learned potentials proposed, and r²SCAN+rVV10, optB88-vdW and RPBE are single points on those structures. optB88-vdW is close kin to rev-vdW-DF2, so their agreement shows little, and RPBE has no dispersion, so it binds large fragments too weakly. A star marks what is adsorbed. Each fragment is alone in its cell on a clean face, where a film that grows is crowded and rough. Energies are electronic, with no zero-point energy unless they say so. The slab is Ti54Si36, with its lowest 48 atoms held, in a cell of 1.44 nm² by 22.5 Å, with a dipole correction. Its k-mesh is 2×2 shifted for structures and 3×3 shifted for energies, which are extrapolated from a Gaussian smearing of 0.2 eV. Each energy had a search for lower electronic states. rev-vdW-DF2's also tested for a magnet, and the other methods have spin only where it found one. Free molecules and solids were relaxed in rev-vdW-DF2 too, in cells and meshes of their own, and each method has one cutoff for them and the slab. Atoms count as bonded within 1.22 times the sum of their covalent radii plus 0.1 Å, and hollows of different stacking aren't told apart. Wavenumbers are with the slab held still, so by the reduced mass the stretch of a bond to one of its atoms is too low, by up to about half where that atom is much the lighter.", "search": "The learned potential PET-MAD relaxed 40 starts, which were made by docking it at random sites. It then tried 16 changes to the lowest. Another learned potential relaxed 96 more starts. DFT relaxed 2 of the proposed structures.", "known_errors": ["Against 9 binding energies of H, O and small molecules on Ru, Rh and Ir, derived from measurements, the mean absolute error was 0.33 eV (29% of the mean size) in rev-vdW-DF2, 0.49 (43%) in r²SCAN+rVV10, 0.33 (29%) in optB88-vdW and 0.29 (25%) in RPBE. In rev-vdW-DF2, all of them were too strong. RPBE's error is mostly that of NH₃ and two alkanes, which it binds too weakly or not at all. In rev-vdW-DF2, 7 differences between them of over 0.2 eV (0.61 on average) were 25% off, and 100% had the right sign. So rev-vdW-DF2 missed our pass mark (0.2 eV and 25%, with differences under 50% off and 85% right in sign). Trends between faces are barely tested. No measured case had a halogen, a precursor or a large ligand, or was on Mo or a compound.", "A random 75 early fragments were searched again, about three times as hard and from another seed. In rev-vdW-DF2 that found a state over 0.1 eV lower (3% of a mean formation energy) in 6 of them, by at most 0.8 eV. The larger ones among them had had about 50 to 65 starts on PET-MAD, where later ones have 112."], "adsorption_energy_eV": {"reaction": "C2H2(g) → C2H2*", "rev-vdW-DF2": -4.37, "r²SCAN+rVV10": -4.62, "optB88-vdW": -4.22, "RPBE": -3.49, "range": "1.13 eV, 27% of their mean size (0.40 eV without RPBE)", "signs": "agree"}, "formation_energy_eV": {"reaction": "2 CH4(g) → C2H2* + 3 H2(g)", "rev-vdW-DF2": 0.13, "r²SCAN+rVV10": 0.28, "optB88-vdW": 0.21, "RPBE": 1.04, "range": "0.91 eV, 219% of their mean size (0.15 eV without RPBE)", "signs": "agree"}, "desorption": {"about": "Whole, by detailed balance with an ideal gas, assuming that every collision sticks with no barrier, on 15 sites a nm². It may react sooner. The adsorbate's atoms vibrate harmonically on a rigid slab, with imaginary modes and those under 50 cm⁻¹ raised to that, which understates the entropy of what is loosely bound.", "°C": [200, 300, 400], "rev-vdW-DF2_zero_point_change_on_adsorbing_eV": 0.07, "free_energy_of_adsorption_at_10_Pa_eV": {"rev-vdW-DF2": [-3.11, -2.85, -2.59], "r²SCAN+rVV10": [-3.36, -3.1, -2.84], "optB88-vdW": [-2.96, -2.7, -2.44], "RPBE": [-2.23, -1.97, -1.71]}, "log10_rate_constant_per_s": {"rev-vdW-DF2": [-28.9, -20.9, -15.2], "r²SCAN+rVV10": [-31.6, -23.1, -17.2], "optB88-vdW": [-27.4, -19.6, -14.2], "RPBE": [-19.6, -13.2, -8.7], "range": [12.0, 9.9, 8.5], "range_without_RPBE": [4.2, 3.5, 3.0]}}, "in_rev-vdW-DF2": {"bonded": "C to 1 Si and 2 Ti; C to 3 Ti", "bonds_to_the_slab_Å": {"C1–Si(s)": [1.95], "C1–Ti(s)": [2.26, 2.26], "C3–Ti(s)": [2.09, 2.22, 2.22]}, "own_bonds_Å": {"C1–H2": 1.1, "C1–C3": 1.42, "C3–H4": 1.11}, "bader_charge_e": -1.69, "bader_charges_e": {"C1": -0.96, "H2": 0.06, "C3": -0.8, "H4": 0.02}, "work_function_eV": {"clean": 4.54, "with_it": 4.35}, "d_band_centre_of_the_bonded_atoms_when_clean_eV": 0.95, "moment_of_the_cell_μB": {"clean": 2.07, "with_it": 1.23}, "largest_move_of_a_slab_atom_Å": 0.25, "wavenumbers_cm-1": "325 342 406 421 518 667 771 935 1147 1198 2830 2996", "poses_and_their_eV_above_it_on_the_structures_mesh": [["C to 1 Si and 2 Ti; C to 3 Ti", 0.0], ["C to 1 Si and 2 Ti (×2)", 1.8]], "structure_Å": "C1 0.00 0.00 1.31; H2 0.00 0.39 2.34; C3 0.00 -1.40 1.06; H4 0.00 -2.09 1.93; Ti(s) -1.63 -0.51 -0.16; Ti(s) 1.63 -0.51 -0.16; Si(s) 0.00 1.44 0.00; Ti(s) 0.00 -3.05 -0.21"}, "doubts": ["Some of these results are doubtful; see the notes after them."], "notes_on_the_results": {"doubts": ["It has no spin in r²SCAN+rVV10, which would make the slab a stronger magnet. Its energy includes rev-vdW-DF2's change with spin less the clean slab's, of -0.01 eV.", "It had the program's warning on its electronic state: unconfirmed state."]}, "run_times": ["a search for a fragment's poses with the learned potential PET-MAD (94 atoms): 203 s on 16 vCPUs (AMD EPYC).", "relaxations with a learned potential, and not DFT (94 atoms): 8 s on one shared H100.", "rev-vdW-DF2 relaxation of a slab, 3 runs (90 to 94 atoms): 360 to 1,108 s each on 16 vCPUs (AMD EPYC, Intel Xeon).", "rev-vdW-DF2 single point on a slab, with a search for lower electronic states, 5 runs (90 to 94 atoms): 161 to 2,087 s each on 16 vCPUs (AMD EPYC, Intel Xeon).", "r²SCAN+rVV10 single point on a slab, with a search for lower electronic states, 2 runs (90 to 94 atoms): 187 to 312 s each on 16 vCPUs (AMD EPYC, Intel Xeon).", "optB88-vdW single point on a slab, with a search for lower electronic states, 2 runs (90 to 94 atoms): 1,603 to 1,769 s each on 16 vCPUs (Intel Xeon).", "RPBE single point on a slab, with a search for lower electronic states, 2 runs (90 to 94 atoms): 799 to 1,757 s each on 16 vCPUs (AMD EPYC, Intel Xeon).", "rev-vdW-DF2 force constants of an adsorbate by finite differences in the DFT code (94 atoms): 706 s on 16 vCPUs (AMD EPYC)."]}